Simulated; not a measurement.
{"formula": "Ca3Ti2O7", "space_group": "Cmc2_1", "property": "point defect", "of": {"defect": "Ni on Ti's site"}, "method": {"name": "r²SCAN supercell at one k-point, searched from several starting structures in PBEsol, relaxed in VASP, given its energies by single points in our DFT code, corrected for its size, and set against HSE06's band edges", "program": "VASP 6.6.1 for the supercells' structures, with our DFT code for their energies, our DFT code for the band edges and the permittivity, and pydefect 0.10.1 for the correction", "known_error": "Twenty-nine levels of Ti to Cu, nearly all in tetrahedral semiconductors, were 0.2 eV from measured ones on average, but both in gaps of over 3.5 eV were 0.8 too high; formation energies were 0.5 eV off for Schottky and Frenkel pairs, nearly all in halides, and a like calculation of neutral oxygen vacancies was 0.8 eV off. All those tests but the oxygen vacancies' had VASP's energies for the supercells, and not our DFT code's. The cells weren't relaxed again in our DFT code, which would usually change the energies only slightly. A capture's relaxation and emission peak are more sensitive to that."}, "notes": ["Charges from +4 to −4 were calculated, in a supercell of 96 atoms whose images lie 10.9 Å apart. There, at one mean-value k-point, away from Γ, VASP relaxed 39 defect structures with PBEsol, and then, with r²SCAN, the best at each charge that the defect held. A relaxation stops, often at its first step in the second functional, once it is predicted to gain under 4 meV more in the first or 8 meV in the second, and that gain is counted. One that runs out of steps may have up to 50 meV left. The size correction (after Kumagai and Oba) uses a static permittivity of 25 to 100 by axis.", "The remaining notes are on the crystal's structure and ground state.", "The gap in r²SCAN is typically 20 to 30% too narrow, by our tests."], "caution": "Some of these results are doubtful; see the notes after them.", "values": {"host_band_gap_eV": 4.06, "stable_charges": [3, 2, 0, -1, -2], "transition_levels": [{"charges": "+3/+2", "above_valence_band_eV": 0.25, "below_conduction_band_eV": 3.81}, {"charges": "+2/0", "above_valence_band_eV": 0.6, "below_conduction_band_eV": 3.46}, {"charges": "0/-1", "above_valence_band_eV": 2.02, "below_conduction_band_eV": 2.04}, {"charges": "-1/-2", "above_valence_band_eV": 2.21, "below_conduction_band_eV": 1.85}], "formation_energy_with_fermi_level_at_valence_band_top_eV": {"+3": -0.94, "+2": -0.7, "+1": 0.44, "0": 0.5, "-1": 2.52, "-2": 4.73}, "formation_energy_with_fermi_level_in_mid_gap_eV": 0.49, "growth_for_these_energies": {"favours_the_defect": "most", "chemical_potentials_from_elements_at_0_K_eV": {"Ni": -1.24, "Ti": -8.57}, "in_equilibrium_with": ["the phases into which the crystal would decompose, in its place", "O₂ gas at 1000 K and 1 bar", "solid Ca₂TiO₄ (structure by analogy)", "solid NiO from the Materials Project"]}, "unpaired_electrons": {"+3": 3, "+2": 0, "0": 0, "-1": 1, "-2": 2}, "capture_of_a_carrier": {"charge_before": 0, "captures": "electron", "zero_phonon_line_eV": 2.04, "relaxation_energy_eV": 1.0, "mean_phonon_energy_meV": 79, "huang_rhys_factor": 12.6, "classical_barrier_to_nonradiative_capture_eV": 0.27, "emission_peak_if_radiative_eV": 1.05, "emission_width_at_300_K_eV": 0.69}}, "structure": {"cell": {"a": 19.385, "b": 5.406, "c": 5.451}, "sites": [["Ca", "4a", 0, 0.2462, 0], ["Ca", "8b", 0.1876, 0.2415, 0.0761], ["Ti", "8b", 0.0996, 0.2499, 0.5438], ["O", "4a", 0, 0.3215, 0.5516], ["O", "8b", 0.0843, 0.0388, 0.2446], ["O", "8b", 0.1121, 0.4601, 0.824], ["O", "8b", 0.1976, 0.1861, 0.5164]], "relaxed_in": "r²SCAN", "starting_structure": "a calculated one from the Materials Project"}, "ground_state": {"method": "r²SCAN", "program": "our DFT code", "energy_above_hull_meV_per_atom": 11, "magnetic_order": "none"}, "notes_on_the_results": {"notes": ["Aligned by the mean electrostatic potential, HSE06's valence-band top lies 0.70 eV below r²SCAN's, and its conduction-band bottom 0.47 eV above r²SCAN's, whose gap is 2.89 eV with the supercell's settings. Unless it is said below, a deep level stays put while those edges move, so its depth changes by that edge's shift.", "The formation energies and levels are from single points in our DFT code with r²SCAN, at the same k-point, on the structures that VASP relaxed: the perfect cell's and the defect's at charges of +3, +2, +1, 0, −1, −2 and −4. The elements' energies are our DFT code's too, as the chemical potentials are. The structures, the spins, the orbitals that decide which states count and the relaxation that follows a capture are VASP's. So are r²SCAN's own gap and band edges above, and the energy by which the perfect crystal traps a carrier, which therefore compares only roughly with the energies here.", "The level (+2/0) takes more than one electron at once (negative U), and there the charge +1 lies 0.54 eV higher.", "At a charge of −2, with two unpaired electrons and 81% of the atoms' spin on one Ni, it has 6 O at 2.01 to 2.06 Å, where Ti had 6 O at 1.92 to 2.01 Å. At a charge of −1, with one unpaired electron and 71% of the atoms' spin on one Ni, it has 6 O at 1.89 to 2.02 Å, where Ti had 6 O at 1.92 to 2.01 Å. At a charge of 0, it has 6 O at 1.88 to 1.91 Å, where Ti had 6 O at 1.92 to 2.01 Å. At a charge of +2, it has 6 O at 1.81 to 1.90 Å, where Ti had 6 O at 1.92 to 2.01 Å, and one O atom has moved 0.9 Å off its site. At a charge of +3, with three unpaired electrons and 42% of the atoms' spin on one Ni, it has 5 O at 1.79 to 1.87 Å, where Ti had 6 O at 1.92 to 2.01 Å (of which 1 O is now 2.28 Å away), and lies 0.4 Å off the site, and one O atom has moved 1.3 Å off its site.", "These energies put the crystal 11 meV per atom above its competing phases of other formulas, which is within the functional's error, so it is taken as level with them, which narrows the chemical potentials' range or fixes them.", "At a charge of 0 the defect can capture an electron from the conduction-band bottom, which frees 2.04 eV. The atoms then move, by 1.6 amu^½ Å in mass-weighted distance, and give 1.00 eV to phonons, so the emission peaks at 1.05 eV. Of that relaxation, 0.36 eV is the correction for the cell's size, mostly for the ions' polarisation beyond it. The motion and its forces are only those within the cell. By the forces that set off that motion, the phonons' mean energy is 79 meV, and so the Huang–Rhys factor is 13. That makes the band 0.66 eV wide at half its height in the cold, and 0.69 eV at 300 K. The two states' parabolas cross 0.27 eV up, which is the classical barrier to capture without light. Any error in HSE06's gap passes into these energies. Stiff modes rule the phonons' mean energy, so the Huang–Rhys factor is a lower bound. This isn't the light of a transition within Ni's own d or f shells, which wasn't calculated. In our tests in GaN, this method's emission peaks were 0.15 to 0.9 eV too low.", "Where Ni has a partly filled d or f shell, its levels are less sure, since r²SCAN misplaces such a shell. That near the valence-band top, and at so high a charge, (+3/+2) may not lie in the gap at all, given the error of the correction for the cell's size.", "These numbers aren't settled, and are only for information. With the Fermi level at the valence-band top, the formation energy came out at 14.17 eV at a charge of −4.", "O₂ is taken as no richer than at 1000 K and 1 bar, and all else is at 0 K. With the Fermi level less than 0.35 eV above the valence-band top, or less than 1.69 eV below the conduction-band bottom, its energy is below zero, so it would form until it had pushed the Fermi level back.", "The level (+3/+2) lies inside r²SCAN's own valence band, and would leave the gap if it moved with that edge to HSE06's. The level (+2/0) lies inside r²SCAN's own valence band, and would leave the gap if it moved with that edge to HSE06's. By this method, the last hole at a charge of +3 and +2 is bound hardly more deeply, if at all, than one that traps itself in the perfect crystal, which gains 0.65 eV with its self-interaction avoided. So it may belong or pass to the host, and those charges may not be stable. The charge −1 is stable by only 0.10 eV, which is within this method's error, so it may not be stable at all. Only the nearest neighbours are listed, so longer bonds may be left out. In such a compound of Ti, HSE06's gap may be too wide as well as too narrow, and the levels' depths err with it. The edges' error also passes into the formation energies of charged states, and of those with a shallow or localised carrier."]}, "run_times": {"this_property": ["Our DFT code, r²SCAN single point, 9 runs: from 16 s (24 atoms, 36 k-points) to 2.1 min (96 atoms, 1 k-point, spin-polarised, charged cell) on 4 vCPUs, summing to 10 min.", "Our DFT code, HSE06 single point with band energies (24 atoms, 36 k-points, bands at 3 k-points): 1.9 min on 16 vCPUs (AMD EPYC).", "Our DFT code, r²SCAN single point with band energies (24 atoms, 72 k-points, bands at 4 k-points): 28 s on 4 vCPUs (AMD EPYC).", "Our DFT code, r²SCAN DFPT Γ-point phonons, permittivity and Born charges with their ground state (24 atoms, 75 k-points, further k-points of its own for the field's response): 2.0 min on 16 vCPUs (AMD EPYC).", "pydefect, finite-size charge corrections, 47 runs: 2 to 4 s each on 4 vCPUs, summing to 2.4 min.", "Its runs, timed or not, include those on the perfect crystal, and any on an element, but not those behind its hull of competing phases."]}}